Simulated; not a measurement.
{"formula": "IrAsSe", "space_group": "Pca2_1", "property": "Seebeck coefficient against doping and temperature", "of": {"carriers": "electrons"}, "method": {"name": "Boltzmann equation at a constant relaxation time, on r²SCAN's bands with spin–orbit coupling", "program": "The DFT code and BoltzTraP2 26.3.1", "known_error": "In our only tests with gaps over 1 eV in r²SCAN, on three oxides and TiCoSb, whose gaps reach 2.2 eV, it fell short of all 14 measured coefficients, typically by a third."}, "notes": ["BoltzTraP2 interpolated the bands from 372 k-points that symmetry leaves distinct, and misses further points near the edges by about 3 meV.", "Each mass is that of one parabolic band with as many electrons and the same conductivity or Seebeck coefficient.", "The values without an axis are for grains of all orientations side by side.", "While one sign of carrier conducts, the coefficient depends on how the relaxation time changes with energy, and not on its length. The second set of values has scattering in proportion to the density of states, which in doped crystals missed measurements by more, nearly always falling short, and sometimes had the wrong sign.", "Doping only moves the Fermi level in the static crystal's bands, which is crude at 10²¹ per cm³. Phonon drag and polarons are left out, and whether the crystal can be so doped or so heated isn't calculated.", "The remaining notes are on the crystal's structure and ground state.", "The gap in r²SCAN is typically 20 to 30% too narrow, by our tests."], "values": {"net_doping_per_cm3": [1e+18, 1e+19, 1e+20, 1e+21], "seebeck_coefficient_microvolt_per_K": {"300 K": [-447, -253, -93, -53], "600 K": [-545, -349, -171, -99], "900 K": [-625, -430, -247, -140]}, "seebeck_coefficient_with_scattering_by_density_of_states_microvolt_per_K": {"300 K": [-396, -204, -56, 10], "600 K": [-481, -285, -105, 5], "900 K": [-535, -338, -150, -18]}, "seebeck_coefficient_by_axis_microvolt_per_K": {"a": {"300 K": [-451, -256, -95, -51], "600 K": [-548, -352, -173, -97], "900 K": [-627, -432, -248, -137]}, "b": {"300 K": [-446, -252, -93, -50], "600 K": [-545, -349, -171, -96], "900 K": [-624, -429, -246, -137]}, "c": {"300 K": [-445, -251, -91, -57], "600 K": [-543, -346, -169, -104], "900 K": [-625, -430, -248, -145]}}, "conductivity_over_relaxation_time_1e18_per_ohm_m_s": {"300 K": [0.038, 0.38, 3.5, 24], "600 K": [0.035, 0.35, 3.2, 24], "900 K": [0.031, 0.31, 2.9, 23]}, "conductivity_over_relaxation_time_by_axis_1e18_per_ohm_m_s": {"a": {"300 K": [0.036, 0.37, 3.5, 25], "600 K": [0.034, 0.34, 3.2, 24], "900 K": [0.031, 0.3, 2.9, 23]}, "b": {"300 K": [0.036, 0.36, 3.3, 23], "600 K": [0.033, 0.32, 3.0, 22], "900 K": [0.029, 0.29, 2.7, 21]}, "c": {"300 K": [0.042, 0.41, 3.8, 26], "600 K": [0.037, 0.37, 3.5, 25], "900 K": [0.033, 0.33, 3.1, 25]}}, "undoped_seebeck_coefficient_microvolt_per_K": {"900 K": -181}, "undoped_seebeck_coefficient_with_scattering_by_density_of_states_microvolt_per_K": {"900 K": -696}, "undoped_seebeck_coefficient_by_axis_microvolt_per_K": {"a": {"900 K": -160}, "b": {"900 K": -198}, "c": {"900 K": -187}}, "undoped_conductivity_over_relaxation_time_1e18_per_ohm_m_s": {"900 K": 0.0017}, "undoped_conductivity_over_relaxation_time_by_axis_1e18_per_ohm_m_s": {"a": {"900 K": 0.0018}, "b": {"900 K": 0.0016}, "c": {"900 K": 0.0019}}, "undoped_carriers_of_each_sign_per_cm3": {"900 K": 3.6e+16}, "fermi_level_above_the_conduction_band_bottom_eV": {"300 K": [-0.07, -0.01, 0.1, 0.35], "600 K": [-0.2, -0.08, 0.07, 0.33], "900 K": [-0.36, -0.18, 0.02, 0.3]}, "conductivity_mass_in_electron_masses": {"300 K": [0.74, 0.74, 0.8, 1.2], "600 K": [0.81, 0.82, 0.87, 1.2], "900 K": [0.92, 0.92, 0.97, 1.2]}, "seebeck_mass_in_electron_masses": {"300 K": [0.7, 0.7, 0.71, 1.8], "600 K": [0.75, 0.75, 0.8, 1.8], "900 K": [0.94, 0.94, 1.0, 1.8]}, "highest_power_factor_over_relaxation_time_1e10_W_per_m_K2_s": {"300 K": 6.8, "600 K": 24, "900 K": 45}, "doping_at_that_power_factor_per_cm3": {"300 K": 1e+21, "600 K": 1e+21, "900 K": 1e+21}, "seebeck_coefficient_at_that_power_factor_microvolt_per_K": {"300 K": -53, "600 K": -99, "900 K": -140}, "with_a_coefficient_of_at_least_100_microvolt_per_K": {"highest_power_factor_over_relaxation_time_1e10_W_per_m_K2_s": {"300 K": 3.3, "600 K": 22}, "doping_at_that_power_factor_per_cm3": {"300 K": 5e+19, "600 K": 9e+20}, "seebeck_coefficient_at_that_power_factor_microvolt_per_K": {"300 K": -136, "600 K": -100}}, "gap_of_these_bands_eV": 1.39}, "structure": {"cell": {"a": 5.971, "b": 5.987, "c": 5.964}, "sites": [["Ir", "4a", 0.006, 0.2434, 0], ["As", "4a", 0.12, 0.1269, 0.3774], ["Se", "4a", 0.1161, 0.6353, 0.113]], "relaxed_in": "r²SCAN", "starting_structure": "a calculated one from the Open Quantum Materials Database"}, "ground_state": {"method": "r²SCAN", "program": "dft", "energy_above_hull_meV_per_atom": 0, "magnetic_order": "none"}, "notes_on_the_results": {"notes": ["The bands have a gap of 1.39 eV, against a gap of 1.43 eV without spin–orbit coupling.", "Within 0.3 eV of their bottom, the conduction bands have minima at Γ (one valley) and at a point near k = (0.43, 0.48, 0.43) (4 valleys, in one spin–orbit branch, 0.28 eV higher). Here k is in the reciprocal axes of the conventional cell. Valleys with a barrier of under 15 meV between them count as one. Where the coupling parts the spins, a valley that is named for a point may lie beside it.", "The undoped values hang on the gap, and the coefficient above all on the assumption that electrons and holes have the same relaxation time. At 900 K they hold only for a perfect crystal, since a real one's defects can outnumber so few carriers. At 300 and 600 K the gap is too wide for the sums to give them.", "The highest power factor is sought among the dopings of 10¹⁷ to 10²¹ per cm³ that give the coefficient the carriers' own sign, and leave the Fermi level within 0.5 eV of the gap. At 300, 600 and 900 K it is still rising at one of those limits. At 300 and 600 K its coefficient is under 100 μV/K in size, so the carriers' own conduction of heat would leave a poor thermoelectric."]}, "run_times": {"this_property": ["r²SCAN+SOC single point with band energies, 4 runs (12 atoms, 54 k-points): from 24 s (bands at 6 k-points) to 2.2 min (bands at 200 k-points) on 16 vCPUs, summing to 4.4 min.", "BoltzTraP2, band interpolation and Boltzmann transport (12 atoms, 24 bands, 372 irreducible k-points): 16 s on 4 vCPUs (AMD EPYC).", "BoltzTraP2, band interpolation and search for valleys (12 atoms, 24 bands, 372 irreducible k-points): 17 s on 4 vCPUs (AMD EPYC).", "Together these used 72 vCPU-minutes."]}}